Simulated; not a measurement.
{"material": "amorphous SiO₂/largely crystalline HfO₂ with an oxide layer of 75% Li and 25% Mo", "family": "dipole layers between amorphous silica and largely crystalline hafnia", "design": {"dopant": "Mo", "codopant": "Li", "share": 75}, "added_cations_1e14_per_cm2": {"Li": 5.44, "Mo": 1.81}, "method": "Learned potentials made this structure. NEP89 quenched the two films, and PET-MAD relaxed them, and then, with every mass set to 25 u, melted the middle of the stack at 5000 K, held it at 3200 K for 4.5 ps, cooled it to 1400 K in 9 ps and then to 100 K, and relaxed it. r²SCAN at 500 eV (PAW, Γ point, dipole correction) then relaxed it for up to 12 steps, towards 0.12 eV/Å. Atoms tagged 0 stayed where the potentials put them, and those tagged 2 moved as one body. The undoped stacks' and crystalline oxides' values were calculated beforehand in the DFT code, with the same PAW files. A threshold shift is the vacuum step of a blank, which is the same stack with a layer of HfO₂, less this stack's.", "check_against_measurements": "This method missed its check: for six elements, differences between mean shifts were 0.32 V off, where 0.25 was allowed and predicting no change gives 0.44. That supports a large change's direction, and not its size. The other quantities are unchecked. No measured shift was compared for Li. No measured shift was compared for Mo.", "limits": "There is no silicon channel, gate metal or fixed charge, and the layer was put at the interface by hand. The potentials have no explicit long-range electrostatics. PET-MAD's energies favour large dipoles more than r²SCAN's do, so it probably exaggerates differences between layers. The slab's free faces can set its gap. The melt's height is fixed by an assumed volume for each oxide, which the added thickness mostly repeats.", "note": "This is one small glass. Its step scatters from glass to glass by 0.6 to 1.2 V, depending on the layer, so only the mean of many is a prediction. A state's shares are as the DFT code divides it among the atoms, and another division would give other shares.", "zero_of_the_shifts": "The blank only adds HfO₂ to HfO₂, which should shift nothing, yet its vacuum step lies 0.26 ± 0.05 V from that of the stack with no layer, for an unknown cause. So the zero of these shifts is unsure by about that much, and those from the blank were mostly more negative than the measured ones.", "threshold_shift_of_all_cells_V": {"mean": -0.818, "standard_error": 0.082, "cells": 128, "mean_from_the_stack_with_no_layer": -0.553}, "r2SCAN": {"vacuum_step_hafnia_less_silica_eV": 0.143, "slab_gap_eV": 1.919, "highest_filled_state_shares": {"Si": 0.0, "O": 0.95, "Hf": 0.05, "Li": 0.0, "Mo": 0.0}, "lowest_empty_state_shares": {"Si": 0.01, "O": 0.41, "Hf": 0.01, "Li": 0.0, "Mo": 0.57}, "threshold_shift_V": -1.984, "largest_force_left_eV_per_angstrom": 1.02, "dopants": {"Li": {"effective_coordination_number": 3.04, "oxygen_bond_angstrom": 1.937, "share_of_its_oxygens_on_Si": 0.69, "share_of_its_oxygens_on_Hf": 0.25}, "Mo": {"effective_coordination_number": 3.51, "oxygen_bond_angstrom": 1.754, "share_of_its_oxygens_on_Si": 0.29, "share_of_its_oxygens_on_Hf": 0.43}}, "Si_O_Si_bridges": 43, "oxygens_on_one_Si": 10, "O_O_bonds": 0}, "structure_from_the_learned_potentials": {"cell_angstrom": [10.5, 10.5, 28.0], "elements": "Si O O O O Si Si O O O Si O Si O O Si Si O Si Si O O O O O O O Si O O Si O O O O O O O Si O Si Si O O Si O Si O O O O Si O O O O Si O O O Si O O Si O O Si O O Si Si Si O O O O Hf O O Hf Hf O O O O O Hf O O O O O Hf O O O Hf O O O O O O Hf O O Hf Hf Hf O O O O O Hf O O Hf Hf Hf O O Hf O O Hf O O O O Hf Hf O O Hf O Hf O Hf Hf O Hf Hf O O O Li Mo O O O Li Li O Mo Li Li O Li O O", "tags": "11111010010010001101010101001101001111001001101010010010000111100101101111211121121112111212112221221111212212122111111222222121212211222212222211111111111111111", "positions_angstrom": [[8.993, 1.066, 12.38], [7.598, 5.781, 12.194], [3.186, 8.06, 11.261], [9.572, 4.406, 13.059], [9.034, 5.185, 17.289], [1.683, 9.349, 5.828], [9.221, 6.769, 9.554], [3.358, 4.165, 8.424], [4.925, 0.256, 5.586], [8.193, 7.706, 10.432], [9.61, 0.079, 6.013], [5.833, 0.377, 8.053], [4.109, 4.161, 12.694], [0.012, 7.313, 8.705], [5.95, 8.423, 5.256], [5.747, 9.278, 8.323], [7.788, 2.349, 9.903], [3.574, 1.967, 9.772], [7.364, 8.308, 6.101], [7.867, 8.972, 13.86], [2.105, 6.207, 7.672], [3.582, 7.99, 15.133], [8.967, 1.576, 5.835], [0.028, 1.16, 11.827], [4.511, 8.769, 7.377], [5.319, 8.898, 9.802], [7.072, 8.589, 7.684], [4.584, 9.181, 5.783], [8.127, 1.179, 10.983], [4.823, 1.49, 12.009], [1.116, 0.447, 8.133], [7.279, 9.324, 15.262], [8.209, 4.13, 6.525], [3.106, 8.949, 5.105], [8.354, 3.68, 10.669], [3.531, 5.688, 12.868], [6.179, 2.476, 9.803], [6.899, 8.372, 12.701], [8.014, 2.541, 6.757], [8.266, 6.064, 8.425], [8.843, 4.855, 11.693], [0.682, 6.831, 7.3], [0.907, 7.991, 6.222], [2.463, 0.477, 12.099], [7.11, 7.239, 11.589], [1.533, 2.036, 8.118], [3.424, 1.488, 12.921], [8.243, 2.182, 8.329], [1.866, 5.225, 10.317], [2.145, 10.183, 7.14], [6.48, 2.259, 6.349], [1.134, 0.05, 11.331], [10.131, 0.107, 7.57], [10.202, 5.732, 6.644], [8.732, 10.144, 13.1], [7.892, 6.78, 5.931], [8.597, 5.654, 6.875], [3.987, 2.076, 7.158], [8.492, 9.428, 5.693], [9.772, 5.766, 10.723], [4.839, 2.406, 10.685], [4.025, 6.454, 9.288], [8.736, 2.132, 13.559], [5.31, 1.259, 6.79], [0.48, 10.253, 5.134], [4.677, 3.989, 11.134], [3.064, 2.584, 8.356], [1.184, 10.476, 9.711], [5.67, 6.79, 11.036], [2.675, 5.5, 8.991], [4.388, 7.653, 10.381], [9.114, 3.493, 14.42], [0.101, 2.612, 18.584], [3.8, 2.648, 18.969], [2.003, 9.256, 21.081], [0.578, 9.356, 15.119], [7.263, 9.317, 17.342], [9.08, 8.118, 17.162], [9.002, 9.256, 21.08], [3.762, 9.321, 17.557], [1.967, 6.822, 18.812], [3.753, 8.93, 22.894], [3.602, 1.292, 14.462], [3.75, 5.391, 19.219], [0.293, 0.11, 19.204], [1.999, 1.284, 20.88], [0.381, 4.182, 17.339], [0.241, 5.365, 19.23], [5.485, 8.218, 17.246], [5.502, 4.004, 21.08], [9.046, 0.161, 17.221], [9.003, 4.008, 21.083], [5.553, 6.843, 18.791], [5.463, 0.192, 17.201], [3.752, 1.237, 22.834], [0.251, 6.489, 22.844], [3.754, 10.369, 21.363], [5.842, 6.52, 14.55], [7.252, 6.488, 22.839], [2.003, 4.008, 21.078], [0.213, 7.918, 19.051], [7.232, 0.15, 19.175], [3.737, 0.123, 19.176], [5.534, 1.545, 18.622], [0.255, 3.678, 22.893], [3.762, 7.923, 19.047], [5.502, 7.784, 22.47], [0.251, 10.371, 21.364], [7.144, 4.275, 17.261], [7.251, 3.678, 22.895], [10.322, 3.45, 15.473], [0.251, 8.932, 22.893], [9.0, 1.284, 20.883], [7.469, 2.638, 18.419], [3.753, 4.216, 17.549], [7.258, 5.36, 19.183], [3.632, 5.124, 15.604], [8.999, 1.342, 18.794], [9.018, 6.704, 18.734], [9.002, 7.784, 22.47], [9.003, 6.535, 20.886], [3.754, 6.488, 22.842], [5.502, 2.532, 22.469], [5.5, 1.283, 20.883], [0.252, 1.238, 22.836], [2.045, 1.544, 18.702], [7.25, 8.929, 22.894], [2.042, 0.237, 17.184], [5.5, 6.531, 20.886], [7.312, 7.912, 18.922], [9.002, 2.533, 22.469], [2.001, 7.785, 22.473], [5.397, 2.984, 17.005], [1.986, 8.241, 17.31], [0.253, 5.123, 21.37], [5.503, 9.254, 21.077], [3.753, 5.122, 21.368], [7.253, 1.237, 22.84], [0.246, 9.313, 17.532], [7.253, 5.12, 21.368], [2.001, 6.535, 20.889], [2.002, 2.533, 22.465], [7.254, 10.371, 21.366], [3.752, 3.679, 22.893], [2.144, 2.935, 17.1], [5.218, 3.792, 13.739], [5.104, 2.384, 15.082], [4.122, 6.454, 14.569], [1.244, 6.997, 13.722], [7.765, 3.971, 15.211], [9.085, 7.794, 13.911], [6.655, 4.913, 13.988], [5.38, 5.232, 9.916], [0.627, 9.132, 12.013], [0.298, 8.404, 13.7], [1.508, 3.805, 11.417], [2.262, 1.489, 15.739], [2.839, 3.07, 12.641], [2.175, 6.602, 11.707], [1.926, 5.453, 17.345], [5.544, 5.482, 17.301]]}, "structure_after_r2SCAN": {"cell_angstrom": [10.5, 10.5, 28.0], "elements": "Si O O O O Si Si O O O Si O Si O O Si Si O Si Si O O O O O O O Si O O Si O O O O O O O Si O Si Si O O Si O Si O O O O Si O O O O Si O O O Si O O Si O O Si O O Si Si Si O O O O Hf O O Hf Hf O O O O O Hf O O O O O Hf O O O Hf O O O O O O Hf O O Hf Hf Hf O O O O O Hf O O Hf Hf Hf O O Hf O O Hf O O O O Hf Hf O O Hf O Hf O Hf Hf O Hf Hf O O O Li Mo O O O Li Li O Mo Li Li O Li O O", "tags": "11111010010010001101010101001101001111001001101010010010000111100101101111211121121112111212112221221111212212122111111222222121212211222212222211111111111111111", "positions_angstrom": [[9.099, 0.963, 12.171], [7.781, 5.737, 12.178], [3.696, 7.751, 11.761], [9.811, 4.239, 12.817], [9.231, 5.131, 16.819], [1.683, 9.349, 5.828], [9.268, 6.72, 9.525], [3.358, 4.165, 8.424], [4.925, 0.256, 5.586], [8.37, 7.702, 10.434], [9.61, 0.079, 6.013], [5.833, 0.377, 8.053], [3.991, 3.984, 12.761], [0.012, 7.313, 8.705], [5.95, 8.423, 5.256], [5.747, 9.278, 8.323], [7.759, 2.302, 9.867], [3.581, 1.933, 9.743], [7.364, 8.308, 6.101], [7.978, 8.929, 13.59], [2.105, 6.207, 7.672], [3.842, 8.491, 14.779], [8.967, 1.576, 5.835], [0.138, 1.075, 11.662], [4.511, 8.769, 7.377], [5.273, 8.887, 9.807], [7.072, 8.589, 7.684], [4.584, 9.181, 5.783], [8.177, 1.07, 10.824], [4.908, 1.301, 11.898], [1.116, 0.447, 8.133], [7.376, 9.41, 14.923], [8.209, 4.13, 6.525], [3.106, 8.949, 5.105], [8.297, 3.62, 10.635], [3.19, 5.366, 12.777], [6.159, 2.446, 9.752], [6.967, 8.41, 12.446], [8.014, 2.541, 6.757], [8.266, 6.064, 8.425], [8.932, 4.763, 11.579], [0.682, 6.831, 7.3], [0.907, 7.991, 6.222], [2.572, 0.21, 12.0], [7.27, 7.147, 11.518], [1.533, 2.036, 8.118], [3.523, 1.236, 12.822], [8.243, 2.182, 8.329], [1.829, 5.218, 10.28], [2.145, 10.183, 7.14], [6.48, 2.259, 6.349], [1.22, -0.057, 11.222], [10.131, 0.107, 7.57], [10.202, 5.732, 6.644], [8.958, 10.005, 12.835], [7.892, 6.78, 5.931], [8.597, 5.654, 6.875], [3.987, 2.076, 7.158], [8.492, 9.428, 5.693], [9.835, 5.639, 10.582], [4.845, 2.336, 10.672], [3.961, 6.492, 9.39], [8.763, 2.018, 13.315], [5.31, 1.259, 6.79], [0.48, 10.253, 5.134], [4.698, 3.874, 11.221], [3.064, 2.584, 8.356], [1.293, 10.365, 9.622], [5.945, 6.639, 10.762], [2.675, 5.5, 8.991], [4.596, 7.544, 10.488], [9.225, 3.361, 14.146], [0.323, 2.546, 18.173], [3.97, 2.657, 18.488], [2.197, 9.191, 20.576], [0.626, 9.506, 14.731], [7.454, 9.283, 16.976], [9.251, 8.077, 16.7], [9.196, 9.191, 20.574], [3.942, 9.257, 16.926], [2.16, 6.77, 18.294], [3.948, 8.865, 22.388], [3.75, 0.976, 14.339], [3.97, 5.349, 18.684], [0.475, 0.053, 18.74], [2.193, 1.219, 20.374], [0.555, 4.108, 16.946], [0.426, 5.305, 18.741], [5.712, 8.172, 16.767], [5.696, 3.94, 20.574], [9.249, 0.123, 16.756], [9.197, 3.943, 20.577], [5.715, 6.785, 18.27], [5.638, 0.175, 16.703], [3.946, 1.172, 22.328], [0.445, 6.424, 22.339], [3.948, 10.304, 20.858], [5.676, 6.602, 13.727], [7.447, 6.423, 22.334], [2.198, 3.943, 20.572], [0.405, 7.854, 18.584], [7.42, 0.087, 18.688], [3.937, 0.1, 18.647], [5.683, 1.478, 18.17], [0.449, 3.613, 22.387], [3.93, 7.882, 18.462], [5.696, 7.719, 21.964], [0.446, 10.306, 20.858], [7.335, 4.208, 16.869], [7.445, 3.613, 22.389], [10.427, 3.202, 15.17], [0.446, 8.867, 22.387], [9.194, 1.219, 20.377], [7.672, 2.569, 17.991], [3.946, 4.178, 17.019], [7.43, 5.298, 18.685], [3.729, 5.795, 15.256], [9.205, 1.303, 18.319], [9.209, 6.657, 18.248], [9.196, 7.719, 21.965], [9.198, 6.47, 20.38], [3.948, 6.423, 22.336], [5.696, 2.468, 21.964], [5.694, 1.218, 20.378], [0.446, 1.173, 22.33], [2.263, 1.487, 18.232], [7.445, 8.864, 22.388], [2.166, 0.165, 16.733], [5.694, 6.466, 20.38], [7.493, 7.836, 18.483], [9.197, 2.468, 21.963], [2.196, 7.72, 21.968], [5.601, 2.923, 16.611], [2.115, 8.149, 16.767], [0.447, 5.058, 20.865], [5.698, 9.19, 20.572], [3.947, 5.057, 20.863], [7.447, 1.172, 22.335], [0.434, 9.276, 17.109], [7.447, 5.055, 20.862], [2.195, 6.47, 20.383], [2.197, 2.468, 21.96], [7.448, 10.306, 20.861], [3.946, 3.614, 22.388], [2.344, 2.875, 16.602], [5.061, 3.636, 13.852], [5.273, 1.973, 14.95], [3.994, 6.904, 14.001], [1.476, 7.094, 13.652], [7.884, 3.947, 14.819], [9.156, 7.706, 13.682], [6.474, 4.856, 13.921], [5.32, 5.071, 9.897], [0.723, 8.962, 11.744], [0.35, 8.376, 13.473], [1.502, 4.077, 11.794], [2.263, 1.44, 15.354], [2.846, 2.767, 12.588], [2.258, 6.507, 11.624], [2.098, 5.345, 16.874], [5.751, 5.424, 16.739]]}, "run_times": ["melt and quench of 2 cells with the learned potential PET-MAD, 64 runs (161 atoms): 2,026 to 5,312 s each on 4 vCPUs (AMD EPYC, Intel Xeon).", "r²SCAN relaxation, 128 runs (161 atoms): 101 to 1,311 s each on 16 vCPUs (AMD EPYC, Intel Xeon).", "HSE06 single point, 4 runs (161 atoms): 416 to 1,036 s each on 16 vCPUs (AMD EPYC, Intel Xeon)."]}